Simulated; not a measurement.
{"formula": "HfZrAl6", "space_group": "I4mm", "property": "optical response and colour of a metal", "method": {"name": "r²SCAN", "program": "dft", "known_error": "In our tests on 21 metals, its reflectance near 633 nm missed the measured one by 4 percentage points in the median, but by 19 to 28 in copper, TiN and AuAl₂, and in an earlier test by 38 in VN."}, "notes": ["The spectrum is that of independent particles, without local fields or spin–orbit coupling. The free electrons' damping isn't calculated, but taken as 0.1 eV. The transitions between bands are smeared by 0.1 eV, and their lifetimes, which would smooth peaks and dips, are left out.", "A reflectance is a flat surface's at normal incidence, and the colour is that of its mirror reflection in daylight. They and ε are means over polarisations. The film is free-standing and has that mean ε, and the sunlight is AM1.5G. The sphere is far smaller than the wavelength, and a value for a range is a mean over photon energy.", "The lowest plasmon is taken as the first energy at which ε₁ rises through zero with an ε₂ under 2, or under 5 if that zero is sharp. The strongest peak of energy loss can lie far higher. Over 8 eV ε₁ often grazes zero, so the plasmon can be many eV wide, and another zero could have counted. Its energy hasn't been tested against measurement."], "values": {"unscreened_plasma_energy_of_free_electrons_eV": 4.56, "least_unscreened_plasma_energy_over_polarisations_eV": 3.59, "polarisation_of_plasmon_and_onset": "across c", "lowest_plasmon_eV": 16.54, "interband_onset_eV": null, "reflectance_percent": {"450 nm": 57, "550 nm": 58, "633 nm": 60, "650 nm": 60}, "permittivity_at_633_nm": {"ε1": 1.7, "ε2": 32}, "interband_ε2": {"0.5 eV": 17, "0.75 eV": 19, "1 eV": 27, "1.25 eV": 27, "1.5 eV": 27, "2 eV": 30, "3 eV": 17, "5 eV": 13}, "colour_CIELAB": {"L*": 81, "a*": 1, "b*": 2, "C*": 2}, "sunlight_absorbed_by_an_opaque_piece_percent": 43, "daylight_through_a_10_nm_film_percent": 16, "width_of_hyperbolic_range_eV": 0.0, "absorption_of_a_small_sphere_in_water_um2_per_um3": {"400 to 700 nm": 11, "700 to 1350 nm": 3.9}, "mean_interband_ε2_from_800_to_2500_nm": 24}, "structure": {"cell": {"a": 3.987, "c": 17.155}, "sites": [["Hf", "2a", 0, 0, 0], ["Zr", "2a", 0, 0, 0.2382], ["Al", "2a", 0, 0, 0.4939], ["Al", "2a", 0, 0, 0.7445], ["Al", "4b", 0, 0.5, 0.1183], ["Al", "4b", 0, 0.5, 0.3702]], "relaxed_in": "r²SCAN", "starting_structure": "a calculated one from the Open Quantum Materials Database"}, "ground_state": {"method": "r²SCAN", "program": "dft", "energy_above_hull_meV_per_atom": 0, "magnetic_order": "none"}, "notes_on_the_results": {"notes": ["The free electrons' plasma energy is 4.56 eV (5.0 across c and 3.6 along c). The plasmon is given for light polarised across c, where the crystal conducts best. That polarisation's ε₁ first rises through zero at 0.87 eV, but with an ε₂ of 17 that is too damped to count as a plasmon. The lowest zero that is sharp, or has little loss, is the plasmon at 16.54 eV.", "Up to 8 eV, the mean ε₂ of the transitions between bands has a local peak of 35 at 1.8 eV. For light polarised across c, the ε₂ of the transitions between bands is already over 1 at 0.3 eV, the lowest energy that is looked at, so no onset is given. A clear window, in which it stays under 1 just above the plasmon, is looked for only where the plasmon lies under 5 eV.", "At 633 nm, by axis, ε is 5.4 + 30i across c and −5.8 + 36i along c. Depending on the polarisation, it reflects 57% across c and 66% along c, a contrast of 8 points by the unrounded values.", "The absorption of a small sphere of it in water has no strong, clear peak between 0.5 and 5 eV, but rises to 40 μm² per μm³ by 5 eV. The sphere's plasmon needs ε₁ near −3.5 and a small ε₂.", "From 1.83 eV to 2.66 eV, ε₁ is negative for one polarisation and positive for another, and that is the widest of several such stretches. But to count as hyperbolic it has to be larger in size than ε₂ in both, and no such range is 0.05 eV wide. Within that stretch it comes nearest at 1.99 eV, where ε is 4.8 + 29i across c and −5.8 + 35i along c."]}, "run_times": {"this_property": ["r²SCAN single point with independent-particle optics (8 atoms, 512 k-points, 80 bands, k·p interpolation between the k-points): 54 s on 4 vCPUs (AMD EPYC)."]}}